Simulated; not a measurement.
{"formula": "Ga4As3P", "space_group": "P-43m", "property": "point defect", "of": {"defect": "P vacancy"}, "method": {"name": "DD-RSH-CAM supercell at one k-point, with the atoms held where r²SCAN left them after a search in PBEsol, and corrected for its size", "program": "VASP 6.6.1, with our DFT code for the band gap and the permittivities, and pydefect 0.10.1 for the correction", "known_error": "Seven anion vacancies' levels were 0.2 eV from measured ones on average."}, "notes": ["The remaining notes are on the crystal's structure and ground state.", "The gap in r²SCAN is typically 20 to 30% too narrow, by our tests."], "caution": "Some of these results are doubtful; see the notes after them.", "values": {"host_band_gap_eV": 1.82, "stable_charges": [3, 1, -1, -3], "further_charges_may_be_stable": true, "transition_levels": [{"charges": "+3/+1", "above_valence_band_eV": 0.16, "below_conduction_band_eV": 1.66}, {"charges": "+1/-1", "above_valence_band_eV": 0.83, "below_conduction_band_eV": 0.98}, {"charges": "-1/-3", "above_valence_band_eV": 1.65, "below_conduction_band_eV": 0.17}]}, "structure": {"cell": {"a": 5.611}, "sites": [["Ga", "4e", 0.2457, 0.2457, 0.2457], ["As", "3c", 0, 0.5, 0.5], ["P", "1a", 0, 0, 0]], "relaxed_in": "r²SCAN", "starting_structure": "an ordered model of a disordered alloy, made by putting other elements into a structure from the Materials Project or the Crystallography Open Database and relaxing it with the learned potential PET-OMat"}, "ground_state": {"method": "r²SCAN", "program": "our DFT code", "energy_above_hull_meV_per_atom": 5, "magnetic_order": "none"}, "notes_on_the_results": {"notes": ["Charges from +3 to −3 were calculated, in a supercell of 48 atoms whose images lie 9.7 Å apart. There, at one mean-value k-point, away from Γ, VASP relaxed 19 defect structures with PBEsol, and then, with r²SCAN, the best at each charge that the defect held. A relaxation stops, often at its first step in the second functional, once it is predicted to gain under 4 meV more in the first or 8 meV in the second, and that gain is counted. One that runs out of steps may have up to 50 meV left. The size correction (after Kumagai and Oba) uses a static permittivity of 12.9.", "VASP then ran DD-RSH-CAM on seven of the defect's structures and on the perfect cell, with the atoms held. Those are the states that were stable in r²SCAN or might become so, and the hybrid hasn't tested any other charge. The valence-band top is the perfect cell's highest level, moved by r²SCAN's step from its k-point to the true top, and the gap of 1.8 eV is DD-RSH-CAM's by our DFT code. DD-RSH-CAM's share of exact exchange falls from 100% at short range to 9% at long range, which is the inverse of the crystal's electronic permittivity, and is half way between at 0.4 Å.", "As the Fermi level rises through the gap, the defect's charge goes from +3 to +1, then −1, then −3. (+3/+1) lies 0.16 eV above the valence-band top and 1.66 eV below the conduction-band bottom. It takes more than one electron at once (negative U), and there the charge +2 lies 0.19 eV higher. (+1/−1) lies 0.83 eV above the valence-band top and 0.98 eV below the conduction-band bottom. It takes more than one electron at once (negative U), and there the charge 0 lies 0.16 eV higher. (−1/−3) lies 1.65 eV above the valence-band top and 0.17 eV below the conduction-band bottom. It takes more than one electron at once, but there the charge −2 lies 0.06 eV higher, so near that a negative U isn't shown.", "Counting from the valence-band top, the study from r²SCAN's energies, in HSE06's gap of 1.7 eV, has (+3/+1) at 0.08 eV; (+1/−1) at 0.73 eV; (−1/−3) at 1.45 eV. That puts (+3/+1) 1.59 eV, (+1/−1) 0.94 eV and (−1/−3) 0.22 eV below HSE06's conduction-band bottom.", "At a charge of +3, its 4 nearest Ga (at first 2.39 Å away) move about 0.6 Å outwards. At a charge of +1, its 4 nearest Ga (at first 2.39 Å away) move by up to 0.6 Å outwards and 0.4 Å inwards. At a charge of −1, its 4 nearest Ga (at first 2.39 Å away) move about 0.35 Å inwards. At a charge of −3, its 4 nearest Ga (at first 2.39 Å away) move about 0.55 Å inwards.", "That near the valence-band top, and at so high a charge, (+3/+1) may not lie in the gap at all, given the error of the correction for the cell's size. That near the conduction-band bottom, and at so high a charge, (−1/−3) may not lie in the gap at all, given the error of the correction for the cell's size."]}, "run_times": {"this_property": ["Our DFT code, r²SCAN DFPT permittivity and Born charges with their ground state (8 atoms, 128 k-points, 432-point k-mesh for the density and further k-points of its own for the field's response): 2.8 min on 4 vCPUs (AMD EPYC).", "Our DFT code, RPA@r²SCAN dielectric matrix at one q-point with its ground state (8 atoms, 4 k-points, 737 empty bands, 150 eV screening cutoff): 5 s on 16 vCPUs (AMD EPYC).", "Our DFT code, DD-RSH-CAM single point (8 atoms, 5×5×5 k-mesh): 23 s on 16 vCPUs (AMD EPYC).", "Our DFT code, DD-RSH-CAM's screened stand-in single point with band energies (8 atoms, 5×5×5 k-mesh, bands at 2 k-points): 46 s on 16 vCPUs (AMD EPYC).", "Our DFT code, r²SCAN single point (8 atoms, 54 k-points): 6 s on 4 vCPUs (AMD EPYC).", "Our DFT code, HSE06 single point with band energies (8 atoms, 5×5×5 k-mesh, bands at 2 k-points): 35 s on 16 vCPUs (AMD EPYC).", "Our DFT code, r²SCAN single point with band energies (8 atoms, 5×5×5 k-mesh, bands at 4 k-points): 7 s on 4 vCPUs (AMD EPYC).", "Our DFT code, r²SCAN DFPT Γ-point phonons, permittivity and Born charges with their ground state (8 atoms, 128 k-points, 432-point k-mesh for the density and further k-points of its own for the field's response): 66 s on 16 vCPUs (AMD EPYC).", "pydefect, finite-size charge corrections, 28 runs: 2 to 3 s each on 4 vCPUs, summing to 61 s.", "Its runs, timed or not, include those on the perfect crystal, and the semilocal search for the defect's structures."]}}